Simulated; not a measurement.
{"formula": "Ag3Cl8", "space_group": "C2/m", "property": "magnetic ground state among collinear orders", "method": {"name": "r²SCAN+rVV10", "program": "dft", "known_error": "On oxides and halides that come out as metals without a U in our tests, it told rightly whether a magnet has a net moment or is an antiferromagnet in 25 of 44, and gave moments to 32 of 38 that have no magnetic order. Its competing phases and elements may have used any of our builds. Put on one zero, their energies agreed within 0.13 meV per atom in nine of ten, but about one magnetic run in fifty ended in another state."}, "notes": ["The moments are spins alone, and a site's is that within a sphere whose radius is about 0.4 of its atom's shortest bond.", "A label such as Ag1 counts that element's sites, in the structure's order.", "Without a U, r²SCAN+rVV10 can turn an insulating oxide or halide with moments into a metal.", "r²SCAN+rVV10 can give a metal moments that are too large, or that the real one lacks, and can choose the wrong order."], "caution": "Some of these results are doubtful; see the notes after them.", "values": {"magnetic_order": "ferrimagnetic", "kind_of_order_is_decided_in_this_method": true, "net_moment_μB_per_formula_unit": 1.0, "magnetisation_T": 0.043, "site_moments_μB": {"Ag1": -0.21, "Ag2": 0.31, "Cl1": 0.2}, "spin_polarisation_at_fermi_level_percent": -86, "whole_band_gap_of_the_insulating_spin_eV": 0.36, "list_of_orders": [{"order": "spins opposed in none of the Ag2–Ag2 pairs at 3.60 Å, none of the Ag1–Ag2 pairs at 4.01 Å and all at 5.32 Å", "energy_meV_per_magnetic_atom": -17.6}, {"order": "spins opposed in half of the Ag2–Ag2 pairs at 3.60 Å, all of the Ag1–Ag2 pairs at 4.01 Å and none at 5.32 Å", "energy_meV_per_magnetic_atom": -9.7}, {"order": "the ground state's order (spins opposed in none of the Ag2–Ag2 pairs at 3.60 Å, all of the Ag1–Ag2 pairs at 4.01 Å and all at 5.32 Å)", "energy_meV_per_magnetic_atom": -9.5}, {"order": "spins opposed in all of the Ag2–Ag2 pairs at 3.60 Å, all of the Ag1–Ag2 pairs at 4.01 Å and all at 5.32 Å", "energy_meV_per_magnetic_atom": -5.1}, {"order": "parallel spins", "energy_meV_per_magnetic_atom": 0}]}, "structure": {"cell": {"a": 12.299, "b": 7.302, "c": 6.187, "beta": 103.02}, "sites": [["Ag", "2a", 0, 0, 0], ["Ag", "4f", 0.25, 0.25, 0.5], ["Cl", "4i", 0.1439, 0, 0.6185], ["Cl", "4i", 0.4398, 0, 0.3607], ["Cl", "8j", 0.1334, 0.2429, 0.1274]], "relaxed_in": "r²SCAN+rVV10", "starting_structure": "a calculated one from the Alexandria database"}, "ground_state": {"method": "r²SCAN+rVV10", "program": "dft", "energy_above_hull_meV_per_atom": 45}, "notes_on_the_results": {"notes": ["By their coarse meshes of k-points, the list's energies can be several meV off.", "The polarisation is averaged over about 0.1 eV, and is negative since it favours the minority spin.", "The crystal's relaxation began in space group P-1 with 11 atoms in the primitive cell, and ended within 0.03 Å of the higher symmetry of space group C2/m.", "Spins are parallel out to 3.65 Å, and opposed in all of the Ag1–Ag2 pairs at 4.25 Å and in all at 5.16 Å.", "This is the lowest state found from 32 collinear starts. The list's distances and energies, per Ag, are from rougher runs with fewer k-points, on one structure from earlier in the search, far from the final one. With the two compared states relaxed and with the full k-points, this state lies 46 meV per Ag below parallel spins. The order that is lowest in the list ends 18.6 meV per Ag above this one. The list leaves out further states, from −2.7 up.", "This order ends lower than in the list, after a relaxation that strains the crystal by up to 10.1% and shifts atoms by up to 0.50 Å.", "This order's structure is far from that of the state with which it's compared, and no relaxation from it ended with parallel spins, so their difference needn't be a coupling of the spins.", "It is a half-metal, with its gap in the majority spin. The polarisation's average reaches an edge of that gap, so the polarisation isn't a half-metal's 100% in the other spin, and the crystal may only be near one."]}}